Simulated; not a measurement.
{"formula": "Li2PbSnBr6", "space_group": "R3", "property": "orbital make-up of the electronic states", "method": {"name": "r²SCAN+rVV10, with Löwdin's projections of the states", "program": "our DFT code", "known_error": "In our tests on 61 crystals, our DFT code and VASP agreed within 0.05 eV on a centre and 1 point on a share nine times in ten, but another choice of orbitals often changes a share by 10 to 60% of itself, and typically moves a centre by 0.1 eV, or by 0.3 for an early metal's d and 0.7 for a metal's p."}, "notes": ["Our DFT code projects the states on free atoms' orbitals, made orthogonal by Löwdin's method, and our own script averages over energy, so counts and shares are approximate.", "A shell's centre is the mean energy of the middle 80% of its filled states, over all its element's atoms, and its marks are the means around their 10% and 90% points. Its count includes its share of the bonds, so a formally empty shell has one too.", "Energies are from the valence-band top, and states are counted down to −17 eV. A shell may have gaps between its marks, so its centre is a mean and needn't be a level. Weight in a distant band can pull a mark far out, and the centre too.", "The shares of the highest filled and the lowest empty state are means over any states that are degenerate with them. Those within 0.3 eV can differ, since a flatter band nearby can outweigh that state.", "The rest of the states lies in shells that aren't named, such as most elements' outer s, or in no orbital, as between the atoms. Most metals' empty p shells aren't projected on, so their neighbours' counts and shares take in part of that weight.", "These states are calculated without spin–orbit coupling, which would split Br 4p, Pb 6p and Sn 5p.", "The remaining notes are on the crystal's structure and ground state.", "Without spin–orbit coupling, the gap in r²SCAN+rVV10 of a halide of Tl or Pb is typically about 10% too narrow.", "With spin–orbit coupling a gap in r²SCAN+rVV10 is usually too narrow, so it needn't be nearer the real one than the gap without."], "structure": {"cell": {"a": 7.255, "c": 18.781}, "sites": [["Li", "3a", 0, 0, 0], ["Li", "3a", 0, 0, 0.4942], ["Pb", "3a", 0, 0, 0.1965], ["Sn", "3a", 0, 0, 0.6925], ["Br", "9b", 0.0063, 0.398, 0.7566], ["Br", "9b", 0.0093, 0.6067, 0.258]], "relaxed_in": "r²SCAN+rVV10", "starting_structure": "a calculated one from the Alexandria database"}, "values": {"filled_shells": {"Pb 6s": {"electrons_per_atom": 2.0, "centre_eV": -6.76, "lower_mark_eV": -7.7, "upper_mark_eV": -1.1}, "Pb 6p": {"electrons_per_atom": 1.4, "centre_eV": null, "lower_mark_eV": null, "upper_mark_eV": -1.7}, "Sn 5s": {"electrons_per_atom": 1.9, "centre_eV": -4.68, "lower_mark_eV": -6.7, "upper_mark_eV": -0.1}, "Sn 5p": {"electrons_per_atom": 1.4, "centre_eV": null, "lower_mark_eV": null, "upper_mark_eV": -1.6}, "Br 4p": {"electrons_per_atom": 5.5, "centre_eV": -1.96, "lower_mark_eV": -3.4, "upper_mark_eV": -0.8}}, "shares_within_0.3_eV_of_the_valence_band_top_percent": {"Br 4p": 73, "Sn 5s": 23, "Sn 5p": 2, "Pb 6p": 1, "the rest": 1}, "shares_within_0.3_eV_of_the_conduction_band_bottom_percent": {"Pb 6p": 40, "Sn 5p": 36, "Br 4p": 13, "the rest": 11}, "shares_of_the_highest_filled_state_percent": {"Br 4p": 69, "Sn 5s": 19, "Pb 6s": 3, "Sn 5p": 3, "Pb 6p": 2, "the rest": 3}, "shares_of_the_lowest_empty_state_percent": {"Pb 6p": 42, "Sn 5p": 35, "Br 4p": 12, "the rest": 12}}, "ground_state": {"method": "r²SCAN+rVV10", "program": "our DFT code", "energy_above_hull_meV_per_atom": 28, "magnetic_order": "none"}, "notes_on_the_results": {"notes": ["Part of Pb 6p lies far down, among the s bands, which pull its lower mark down to −13.8 eV, and can pull its centre too, which comes out at −3.81 eV, so neither is given as a value.", "Part of Sn 5p lies far down, among the s bands, which pull its lower mark down to −13.4 eV, and can pull its centre too, which comes out at −3.77 eV, so neither is given as a value."]}, "run_times": {"this_property": ["Our DFT code, r²SCAN+rVV10 single point with density of states (10 atoms, 5×5×5 k-mesh, 10×10×10 k-mesh for the density of states): 48 s on 16 vCPUs (Intel Xeon)."]}}